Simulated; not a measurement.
{"formula": "Mn13Cr3O32", "space_group": "C2/m", "property": "effective masses", "method": {"name": "r²SCAN+U without spin–orbit coupling or phonons, as the bare bands' conductivity masses, averaged over each edge's carriers at 300 K", "program": "The DFT code and BoltzTraP2 26.3.1"}, "notes": ["A carrier's mass is the harmonic mean over directions.", "The distance to the next band is the least at one k-point, among the states within 0.1 eV of the edge.", "A density-of-states mass is that of one band with both spins which would hold as many carriers.", "The moments are held in their order, which a real crystal may have lost at 300 K. Another order, even of nearly the same energy, can halve or double a heavy mass.", "The calculated cell is nearly 16 copies of a smaller one. That folds the bands, so the next band can be the same one, brought from another wavevector.", "These masses can depend strongly on the U, and with the same U two codes differed by a quarter in one of our tests. Real carriers in such a crystal may hop as small polarons, which are left out.", "The remaining notes are on the crystal's structure and ground state.", "In our tests on oxides, the gap in r²SCAN with a U missed measured ones by 0.5 eV on average, and was about as often too wide as too narrow.", "r²SCAN+U can choose the wrong magnetic order, or give one to a crystal that really has none."], "caution": "Some of these results are doubtful; see the notes after them.", "values": {"electron_mass_mₑ": 8.3, "electron_masses_by_direction_mₑ": {"at 6° from the normal to the bc plane": 4.4, "along b": 15, "at 6° from c": 15}, "electron_density_of_states_mass_mₑ": 5.0, "effective_density_of_conduction_states_at_300_K_per_cm3": 2.8e+20, "distance_to_the_next_conduction_band_of_its_spin_eV": 0.02, "distance_to_the_conduction_bottom_of_the_other_spin_eV": 1.27, "hole_mass_mₑ": 6.1, "hole_masses_by_direction_mₑ": {"at 10° from a": 3.2, "along b": 7.4, "at 10° from the normal to the ab plane": 21}, "hole_density_of_states_mass_mₑ": 4.1, "effective_density_of_valence_states_at_300_K_per_cm3": 2.1e+20, "distance_to_the_next_valence_band_of_its_spin_eV": 0.03, "distance_to_the_valence_top_of_the_other_spin_eV": 0.76}, "structure": {"cell": {"a": 11.456, "b": 11.434, "c": 9.902, "beta": 125.19}, "sites": [["Mn", "2a", 0, 0, 0], ["Mn", "4f", 0.25, 0.25, 0.5], ["Mn", "4i", 0.2494, 0, -0.0001], ["Mn", "8j", 0.2493, 0.1247, 0.2493], ["Mn", "8j", 0.2498, 0.1251, 0.7501], ["Cr", "2b", 0, 0.5, 0], ["Cr", "4h", 0, 0.2506, 0.5], ["O", "4i", 0.1316, 0, 0.235], ["O", "4i", 0.1471, 0, 0.7648], ["O", "4i", 0.3519, 0, 0.2347], ["O", "4i", 0.3665, 0, 0.7645], ["O", "8j", 0.1316, 0.1104, 0.0142], ["O", "8j", 0.1331, 0.1402, 0.5155], ["O", "8j", 0.1338, 0.2506, 0.7361], ["O", "8j", 0.134, 0.3605, 0.5161], ["O", "8j", 0.1339, 0.39, 0.0154], ["O", "8j", 0.1473, 0.2501, 0.2649]], "relaxed_in": "r²SCAN+U (U = 1.7 eV on Mn and 1 eV on Cr)", "starting_structure": "a calculated one from the Materials Project"}, "ground_state": {"method": "r²SCAN+U", "program": "dft", "energy_above_hull_meV_per_atom": 106, "magnetic_order": "ferromagnetic"}, "notes_on_the_results": {"notes": ["The gap of these bands, 0.56 eV, is well under HSE06's, 2.12, but HSE06 can overstate the gaps of such compounds, so either may be the nearer.", "The real crystal may be a metal, without these band edges."], "on_the_method": {"known_error": "We have no test on magnets or on bands as narrow as its electrons' and holes', whose masses depend strongly on the functional and the U, and whose real carriers often hop as small polarons."}}, "run_times": {"this_property": ["r²SCAN+U single point with band energies, 9 runs (48 atoms, 96 k-points, spin-polarised): from 66 s (bands at 12 k-points) to 6.3 min (bands at 160 k-points) on 16 vCPUs (Intel Xeon), summing to 30 min.", "BoltzTraP2, band interpolation and Boltzmann transport (48 atoms, 10 bands, 277 irreducible k-points): 4 s on 4 vCPUs (AMD EPYC).", "Together these used 8.1 vCPU-hours."]}}